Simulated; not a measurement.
{"formula": "K3Ag(SCN)4", "space_group": "P2_1/c", "property": "effective masses", "method": {"name": "r²SCAN without spin–orbit coupling or phonons, as the bare bands' conductivity masses, averaged over each edge's carriers at 300 K", "program": "The DFT code and BoltzTraP2 26.3.1", "known_error": "We have no test on bands as narrow as its holes', whose masses depend strongly on the functional, and whose real carriers often hop as small polarons, while in our tests the electrons' masses of 12 semiconductors were 8% off HSE06's."}, "notes": ["A carrier's mass is the harmonic mean over directions.", "The distance to the next band is the least at one k-point, among the states within 0.1 eV of the edge.", "A density-of-states mass gives the effective density of states at 300 K, and can lie under the conductivity mass where a band isn't parabolic.", "Values are capped at 50 mₑ. A heavier mass is only rough, and the interpolation's noise can make it far too light.", "The remaining notes are on the crystal's structure and ground state.", "r²SCAN puts Cu's and Ag's filled d levels too high, so such a compound's gap is typically 0.6 to 1.1 eV too narrow, and can close."], "structure": {"cell": {"a": 14.398, "b": 12.788, "c": 7.824, "beta": 103.27}, "sites": [["K", "4e", 0.0199, 0.243, 0.0922], ["K", "4e", 0.1974, 0.0091, 0.8444], ["K", "4e", 0.4744, 0.7473, 0.9665], ["Ag", "4e", 0.277, 0.5136, 0.8666], ["C", "4e", 0.0404, 0.5285, 0.7596], ["C", "4e", 0.1889, 0.748, 0.6955], ["C", "4e", 0.2754, 0.226, 0.2091], ["C", "4e", 0.4426, 0.0314, 0.7334], ["N", "4e", 0.0122, 0.0868, 0.8303], ["N", "4e", 0.1266, 0.6973, 0.2149], ["N", "4e", 0.2195, 0.2072, 0.707], ["N", "4e", 0.493, 0.1032, 0.7766], ["S", "4e", 0.1122, 0.0543, 0.386], ["S", "4e", 0.2773, 0.6737, 0.667], ["S", "4e", 0.3537, 0.1315, 0.2119], ["S", "4e", 0.3726, 0.5706, 0.1761]], "relaxed_in": "r²SCAN", "starting_structure": "a measured one from the Crystallography Open Database"}, "values": {"electron_mass_mₑ": 1.3, "electron_masses_by_direction_mₑ": {"at 19° from c": 1.1, "along b": 1.1, "at 19° from the normal to the bc plane": 2.4}, "electron_density_of_states_mass_mₑ": 1.3, "effective_density_of_conduction_states_at_300_K_per_cm3": 3.6e+19, "conduction_bottom_at": "Γ", "distance_to_the_next_conduction_band_eV": 0.01, "hole_mass_mₑ": 19, "hole_masses_by_direction_mₑ": {"along b": 14, "at 3° from c": 16, "at 3° from the normal to the bc plane": "over 50"}, "hole_density_of_states_mass_mₑ": 10, "effective_density_of_valence_states_at_300_K_per_cm3": 8.3e+20, "valence_top_at": "Γ", "distance_to_the_next_valence_band_eV": 0.0}, "ground_state": {"method": "r²SCAN", "program": "dft", "energy_above_hull_meV_per_atom": 108, "magnetic_order": "none"}, "notes_on_the_results": {"notes": ["Holes, whose edge lies at Γ: 14.0 mₑ along b, 15.7 at 3° from c and 53 at 3° from the normal to the bc plane, with a harmonic mean of 19.5. Their density-of-states mass, with all bands and valleys, is 10.3 mₑ. At the edge's own wavevector, the next band lies 0.05 eV lower. Among the states within 0.1 eV of the edge, that vertical distance falls to zero."]}, "run_times": {"this_property": ["r²SCAN single point with band energies, 6 runs (64 atoms, 12 k-points): from 30 s (bands at 12 k-points) to 6.0 min (bands at 320 k-points) on 16 vCPUs, summing to 17 min.", "BoltzTraP2, band interpolation and Boltzmann transport (64 atoms, 17 bands, 306 irreducible k-points): 9 s on 4 vCPUs (AMD EPYC).", "Together these used 4.5 vCPU-hours."]}}